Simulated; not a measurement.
{"series": "decomposition of an adsorbed fragment, as the crystal changes (reaction: NH₂* → NH* + H*; face: (11-20); cover of the other sites: none; site: two bonded surface atoms; other atom's group: H)", "what_changes": "the crystal", "about": "These values are gathered from the members' own records, and the series may have further members that aren't given here. A pair of members is compared in the methods that have both. The methods disagree on it if two put it in opposite orders, each by more than any stated margin, and it's otherwise too close to tell if one is within that margin. Signs are counted likewise. A percentage is null where the mean size is within the margin. Agreement between methods doesn't show that they're right.", "quantities": [{"quantity": "the barrier from the lowest earlier minimum on the surface to the saddle, in eV", "methods_and_checks": ["Plane-wave PAW DFT on slabs in the DFT code, with no zero-point terms. A learned potential proposed the structures, r²SCAN+rVV10 converged them, and any other method is a single point on those. This sort of step missed our check against measurements. Against a barrier that we estimated from the measured lifetime of SiH₃ on Si(001) and an assumed prefactor, with zero-point terms added and the lowest of our mechanisms, r²SCAN+rVV10 was 0.34 eV too low (36% of its size). On the same structures the error was 0.34 eV (37%) in HSE06-D3(BJ), 0.53 eV (56%) in rev-vdW-DF2, 0.40 eV (43%) in RPBE. RPBE has no dispersion term, so can put a state that dispersion binds, as it does a large adsorbed molecule, far too high. The methods' agreement is therefore also counted without it."], "members": [{"member": "GaN, at two bonded surface atoms (Ga–NH₂ and N–H)", "r²SCAN+rVV10": 1.74, "HSE06-D3(BJ)": 1.8, "rev-vdW-DF2": 1.6, "RPBE": 1.71, "ωB97M-V": 1.94}, {"member": "InN, at two bonded surface atoms (In–NH₂ and N–H)", "note": "Its own record lists a doubt.", "r²SCAN+rVV10": 1.01, "HSE06-D3(BJ)": 1.11, "rev-vdW-DF2": 0.96, "RPBE": 1.12}], "agreement": {"margin": 0.03, "all methods but RPBE": {"on_each_member's_sign": {"agree": 2, "disagree": 0}, "on_each_pair's_order": {"agree": 1, "disagree": 0}}, "all methods": {"on_each_member's_sign": {"agree": 2, "disagree": 0}, "on_each_pair's_order": {"agree": 1, "disagree": 0}}, "HSE06-D3(BJ) against r²SCAN+rVV10": {"on_each_member's_sign": {"agree": 2, "disagree": 0}, "on_each_pair's_order": {"agree": 1, "disagree": 0}, "mean_difference": 0.08, "mean_absolute_difference_as_percent_of_the_mean_size": 5.8, "mean_absolute_difference_in_changes_between_members_as_percent_of_their_mean_size": 5.5}, "rev-vdW-DF2 against r²SCAN+rVV10": {"on_each_member's_sign": {"agree": 2, "disagree": 0}, "on_each_pair's_order": {"agree": 1, "disagree": 0}, "mean_difference": -0.095, "mean_absolute_difference_as_percent_of_the_mean_size": 6.9, "mean_absolute_difference_in_changes_between_members_as_percent_of_their_mean_size": 12.3}, "RPBE against r²SCAN+rVV10": {"on_each_member's_sign": {"agree": 2, "disagree": 0}, "on_each_pair's_order": {"agree": 1, "disagree": 0}, "mean_difference": 0.04, "mean_absolute_difference_as_percent_of_the_mean_size": 5.1, "mean_absolute_difference_in_changes_between_members_as_percent_of_their_mean_size": 19.2}}}, {"quantity": "the largest rise on the whole way from the reactants to the products, any desorption included, in eV", "methods_and_checks": ["Plane-wave PAW DFT on slabs in the DFT code, with no zero-point terms. A learned potential proposed the structures, r²SCAN+rVV10 converged them, and any other method is a single point on those. This sort of step missed our check against measurements. Against a barrier that we estimated from the measured lifetime of SiH₃ on Si(001) and an assumed prefactor, with zero-point terms added and the lowest of our mechanisms, r²SCAN+rVV10 was 0.34 eV too low (36% of its size). On the same structures the error was 0.34 eV (37%) in HSE06-D3(BJ), 0.53 eV (56%) in rev-vdW-DF2, 0.40 eV (43%) in RPBE. RPBE has no dispersion term, so can put a state that dispersion binds, as it does a large adsorbed molecule, far too high. The methods' agreement is therefore also counted without it."], "members": [{"member": "GaN, at two bonded surface atoms (Ga–NH₂ and N–H)", "r²SCAN+rVV10": 1.74, "HSE06-D3(BJ)": 1.8, "rev-vdW-DF2": 1.6, "RPBE": 1.71, "ωB97M-V": 1.94}, {"member": "InN, at two bonded surface atoms (In–NH₂ and N–H)", "note": "Its own record lists a doubt.", "r²SCAN+rVV10": 1.01, "HSE06-D3(BJ)": 1.11, "rev-vdW-DF2": 0.96, "RPBE": 1.12}], "agreement": {"margin": 0.03, "all methods but RPBE": {"on_each_member's_sign": {"agree": 2, "disagree": 0}, "on_each_pair's_order": {"agree": 1, "disagree": 0}}, "all methods": {"on_each_member's_sign": {"agree": 2, "disagree": 0}, "on_each_pair's_order": {"agree": 1, "disagree": 0}}, "HSE06-D3(BJ) against r²SCAN+rVV10": {"on_each_member's_sign": {"agree": 2, "disagree": 0}, "on_each_pair's_order": {"agree": 1, "disagree": 0}, "mean_difference": 0.08, "mean_absolute_difference_as_percent_of_the_mean_size": 5.8, "mean_absolute_difference_in_changes_between_members_as_percent_of_their_mean_size": 5.5}, "rev-vdW-DF2 against r²SCAN+rVV10": {"on_each_member's_sign": {"agree": 2, "disagree": 0}, "on_each_pair's_order": {"agree": 1, "disagree": 0}, "mean_difference": -0.095, "mean_absolute_difference_as_percent_of_the_mean_size": 6.9, "mean_absolute_difference_in_changes_between_members_as_percent_of_their_mean_size": 12.3}, "RPBE against r²SCAN+rVV10": {"on_each_member's_sign": {"agree": 2, "disagree": 0}, "on_each_pair's_order": {"agree": 1, "disagree": 0}, "mean_difference": 0.04, "mean_absolute_difference_as_percent_of_the_mean_size": 5.1, "mean_absolute_difference_in_changes_between_members_as_percent_of_their_mean_size": 19.2}}}, {"quantity": "the reaction energy, in eV", "methods_and_checks": ["Plane-wave PAW DFT on slabs in the DFT code, with no zero-point terms. A learned potential proposed the structures, r²SCAN+rVV10 converged them, and any other method is a single point on those. This sort of step missed our check against measurements. Against a barrier that we estimated from the measured lifetime of SiH₃ on Si(001) and an assumed prefactor, with zero-point terms added and the lowest of our mechanisms, r²SCAN+rVV10 was 0.34 eV too low (36% of its size). On the same structures the error was 0.34 eV (37%) in HSE06-D3(BJ), 0.53 eV (56%) in rev-vdW-DF2, 0.40 eV (43%) in RPBE. RPBE has no dispersion term, so can put a state that dispersion binds, as it does a large adsorbed molecule, far too high. The methods' agreement is therefore also counted without it."], "members": [{"member": "GaN, at two bonded surface atoms (Ga–NH₂ and N–H)", "r²SCAN+rVV10": 1.48, "HSE06-D3(BJ)": 1.56, "rev-vdW-DF2": 1.39, "RPBE": 1.34, "ωB97M-V": 1.56}, {"member": "InN, at two bonded surface atoms (In–NH₂ and N–H)", "note": "Its own record lists a doubt. The program warned of one of its states in HSE06-D3(BJ).", "r²SCAN+rVV10": 0.65, "HSE06-D3(BJ)": 0.88, "rev-vdW-DF2": 0.22, "RPBE": 0.47}], "agreement": {"margin": 0.03, "all methods but RPBE": {"on_each_member's_sign": {"agree": 2, "disagree": 0}, "on_each_pair's_order": {"agree": 1, "disagree": 0}}, "all methods": {"on_each_member's_sign": {"agree": 2, "disagree": 0}, "on_each_pair's_order": {"agree": 1, "disagree": 0}}, "HSE06-D3(BJ) against r²SCAN+rVV10": {"on_each_member's_sign": {"agree": 2, "disagree": 0}, "on_each_pair's_order": {"agree": 1, "disagree": 0}, "mean_difference": 0.155, "mean_absolute_difference_as_percent_of_the_mean_size": 14.6, "mean_absolute_difference_in_changes_between_members_as_percent_of_their_mean_size": 18.1}, "rev-vdW-DF2 against r²SCAN+rVV10": {"on_each_member's_sign": {"agree": 2, "disagree": 0}, "on_each_pair's_order": {"agree": 1, "disagree": 0}, "mean_difference": -0.26, "mean_absolute_difference_as_percent_of_the_mean_size": 24.4, "mean_absolute_difference_in_changes_between_members_as_percent_of_their_mean_size": 41.0}, "RPBE against r²SCAN+rVV10": {"on_each_member's_sign": {"agree": 2, "disagree": 0}, "on_each_pair's_order": {"agree": 1, "disagree": 0}, "mean_difference": -0.16, "mean_absolute_difference_as_percent_of_the_mean_size": 15.0, "mean_absolute_difference_in_changes_between_members_as_percent_of_their_mean_size": 4.8}}}]}